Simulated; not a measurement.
{"formula": "Cu5Ag4", "space_group": "I4/mmm", "property": "plasma frequency and Fermi velocity", "method": {"name": "r²SCAN", "program": "The DFT code and BoltzTraP2 26.3.1", "known_error": "In our tests on 28 metals, its plasma frequencies missed the measured ones by 13% in the median and were mostly too high, most of all in the magnets Fe and FeSn, at 1.7 and 2.6 times the measured."}, "notes": ["BoltzTraP2 interpolated the bands from 6015 irreducible k-points. The sums over the Fermi surface are at 300 K, without spin–orbit coupling. The plasma frequency is Drude's, unscreened. All electrons are taken to have one mean free path λ, which isn't calculated. Correlations that make electrons heavier are left out."], "values": {"plasma_frequency_eV": 8.45, "rms_fermi_velocity_1e5_m_per_s": 11.6, "resistivity_times_mean_free_path_1e-16_ohm_m2": 8.26, "lowest_plasma_frequency_eV": 8.39, "highest_plasma_frequency_eV": 8.48, "resistivity_times_mean_free_path_along_best_axis_1e-16_ohm_m2": 7.87, "resistivity_times_mean_free_path_along_worst_axis_1e-16_ohm_m2": 9.16}, "structure": {"cell": {"a": 2.882, "c": 30.465}, "sites": [["Cu", "2a", 0, 0, 0], ["Cu", "4e", 0, 0, 0.0906], ["Cu", "4e", 0, 0, 0.4546], ["Ag", "4e", 0, 0, 0.2161], ["Ag", "4e", 0, 0, 0.3519]], "relaxed_in": "r²SCAN", "starting_structure": "a calculated one from the Open Quantum Materials Database"}, "ground_state": {"method": "r²SCAN", "program": "dft", "energy_above_hull_meV_per_atom": 47, "magnetic_order": "none"}, "notes_on_the_results": {"notes": ["The plasma frequency is 8.48 eV in the ab plane and 8.39 along c, with a root mean square of 8.45. On their own k-mesh, these sums have 0.29 states per eV and atom at the Fermi level.", "The resistivity times λ is 7.87 × 10⁻¹⁶ Ω m² in the ab plane and 9.16 along c, with a harmonic mean of 8.26.", "The remaining notes are on the crystal's structure and ground state.", "The crystal's relaxation began in space group Immm with 9 atoms in the primitive cell, and ended within 0.03 Å of the higher symmetry of space group I4/mmm."]}, "run_times": {"this_property": ["r²SCAN single point with band energies (9 atoms, 400 k-points, bands at 121 k-points): 51 s on 4 vCPUs (Intel Xeon).", "r²SCAN single point with band energies, 17 runs (9 atoms, 400 k-points): from 9 s (bands at 664 k-points) to 38 s (bands at 770 k-points) on 16 vCPUs, summing to 6.6 min.", "BoltzTraP2, band interpolation and Boltzmann transport, 4 runs (9 atoms, 9 bands): from 12 s (121 irreducible k-points) to 37 s (1,990 irreducible k-points) on 4 vCPUs (AMD EPYC), summing to 86 s.", "BoltzTraP2, band interpolation and Boltzmann transport (9 atoms, 9 bands, 6,015 irreducible k-points): 1.9 min on 32 vCPUs (AMD EPYC).", "Together these used 2.9 vCPU-hours."]}}